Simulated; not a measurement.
{"formula": "Ba3CaSb2O6", "space_group": "P-3m1", "property": "electric field gradients and quadrupole couplings", "method": {"name": "r²SCAN", "program": "dft", "known_error": "In our tests on 74 crystals, 83 quadrupole couplings of various elements lay typically 10% from the measured ones, and within 25% four times in five, though small ones can be far off."}, "notes": ["The gradients are for atoms at rest. Vzz is the tensor's principal value of largest size. A coupling is the size of eQVzz/h, for the isotope's tabulated quadrupole moment Q (Stone, IAEA, INDC(NDS)-0833, 2021). A site's number counts its element's sites in the structure's order.", "Spin–orbit coupling is left out, which can move the gradients at and beside Sb. In our tests it moved some heavy elements' by next to nothing, and Bi's in Bi₂Se₃ by over half."], "caution": "Some of these results are doubtful; see the notes after them.", "structure": {"cell": {"a": 6.008, "c": 7.087}, "sites": [["Ba", "1a", 0, 0, 0], ["Ba", "2d", "1/3", "2/3", 0.3593], ["Ca", "1b", 0, 0, 0.5], ["Sb", "2d", "1/3", "2/3", 0.8558], ["O", "6i", 0.1772, 0.8228, 0.6903]], "relaxed_in": "r²SCAN", "starting_structure": "a calculated one from the Alexandria database"}, "values": {"sites": {"Ba1": {"Vzz_1e21_V_per_m2": -17.1, "asymmetry": 0.0, "isotope": "137Ba", "quadrupole_coupling_size_MHz": 97.4, "highest_NQR_line_MHz": 48.7}, "Ba2": {"Vzz_1e21_V_per_m2": 1.11, "asymmetry": 0.0, "isotope": "137Ba", "quadrupole_coupling_size_MHz": 6.35, "highest_NQR_line_MHz": 3.18}, "Ca": {"Vzz_1e21_V_per_m2": -0.57, "asymmetry": 0.0, "isotope": "43Ca", "quadrupole_coupling_size_MHz": 0.561, "highest_NQR_line_MHz": 0.12}, "Sb": {"Vzz_1e21_V_per_m2": -20.8, "asymmetry": 0.0, "Vzz_axis": "along c", "isotope": "121Sb", "quadrupole_coupling_size_MHz": 273, "highest_NQR_line_MHz": 81.9}, "O": {"Vzz_1e21_V_per_m2": 6.59, "asymmetry": 0.2, "isotope": "17O", "quadrupole_coupling_size_MHz": 4.08, "highest_NQR_line_MHz": 1.21}}}, "ground_state": {"method": "r²SCAN", "program": "dft", "energy_above_hull_meV_per_atom": 81, "magnetic_order": "none"}, "notes_on_the_results": {"notes": ["By Löwdin's projections, Sb's p orbital along the axis of Vzz holds 0.89 electrons, and the two across it 0.74 each on average. These counts move charge from anions to cations, so they compare only between sites with like neighbours, and to about 0.03 electron. In our tests an imbalance of under 0.2 electron followed the gradient poorly.", "At Ba1, Ba2, Ca and O, a coarser mesh of k-points may change the gradient by up to a quarter, or by 0.04 × 10²¹ V/m² where it is small."]}, "run_times": {"this_property": ["r²SCAN single point with electric field gradients (12 atoms, 972 k-points): 6 s on 16 vCPUs (AMD EPYC).", "r²SCAN single point with electric field gradients (12 atoms, 448 k-points): 24 s on 4 vCPUs (Intel Xeon).", "r²SCAN single point (12 atoms, 448 k-points): 34 s on 4 vCPUs (Intel Xeon).", "Together these used 5.5 vCPU-minutes."]}}